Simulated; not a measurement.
{"formula": "Ba3Al2Bi4", "space_group": "C2/c", "property": "orbital make-up of the electronic states", "method": {"name": "r²SCAN+rVV10, with Löwdin's projections of the states", "program": "our DFT code", "known_error": "In our tests on 61 crystals, our DFT code and VASP agreed within 0.05 eV on a centre and 1 point on a share nine times in ten, but another choice of orbitals often changes a share by 10 to 60% of itself, and typically moves a centre by 0.1 eV, or by 0.3 for an early metal's d and 0.7 for a metal's p."}, "notes": ["Our DFT code projects the states on free atoms' orbitals, made orthogonal by Löwdin's method, and our own script averages over energy, so counts and shares are approximate.", "A shell's centre is the mean energy of the middle 80% of its filled states, over all its element's atoms, and its marks are the means around their 10% and 90% points. Its count includes its share of the bonds, so a formally empty shell has one too.", "Energies are from the valence-band top, and states are counted down to −17 eV. A shell may have gaps between its marks, so its centre is a mean and needn't be a level. Weight in a distant band can pull a mark far out, and the centre too.", "The shares of the highest filled and the lowest empty state are means over any states that are degenerate with them. Those within 0.3 eV can differ, since a flatter band nearby can outweigh that state.", "The rest of the states lies in shells that aren't named, such as most elements' outer s, or in no orbital, as between the atoms. Most metals' empty p shells aren't projected on, so their neighbours' counts and shares take in part of that weight.", "The empty d shell of Ba is projected on for the shares, and not for the counts.", "The d shell of Ba is wide enough to take in part of the neighbours' states, so its weight in the filled states can be too high.", "These states are calculated without spin–orbit coupling, which would split Ba 5p and Bi 6p, and could mix or swap the make-up of the band edges.", "The remaining notes are on the crystal's structure and ground state.", "The ground state's two gaps alone don't show whether spin–orbit coupling has inverted the bands.", "Without spin–orbit coupling, the gap in r²SCAN+rVV10 of a compound of Pb, Bi or Po can be far wider than the real one, as it is in PbTe and Bi₂Te₃.", "With spin–orbit coupling a gap in r²SCAN+rVV10 is usually too narrow, unless the bands are inverted, so it needn't be nearer the real one than the gap without."], "structure": {"cell": {"a": 15.232, "b": 11.763, "c": 7.589, "beta": 90.78}, "sites": [["Ba", "4e", 0, 0.0995, 0.25], ["Ba", "8f", 0.125, 0.3744, 0.5438], ["Al", "8f", 0.2057, 0.1227, 0.9296], ["Bi", "8f", 0.1155, 0.3228, 0.029], ["Bi", "8f", 0.1589, 0.0838, 0.5816]], "relaxed_in": "r²SCAN+rVV10", "starting_structure": "a guess, made by putting other elements into a known structure and scaling its cell"}, "values": {"filled_shells": {"Ba 5p": {"electrons_per_atom": 6.0, "centre_eV": -14.12, "lower_mark_eV": -14.3, "upper_mark_eV": -13.6}, "Al 3p": {"electrons_per_atom": 1.9, "centre_eV": null, "lower_mark_eV": null, "upper_mark_eV": -1.4}, "Bi 6s": {"electrons_per_atom": 1.7, "centre_eV": -10.63, "lower_mark_eV": -11.3, "upper_mark_eV": -8.1}, "Bi 6p": {"electrons_per_atom": 4.3, "centre_eV": -1.94, "lower_mark_eV": -4.5, "upper_mark_eV": -0.8}}, "shares_within_0.3_eV_of_the_valence_band_top_percent": {"Bi 6p": 84, "Ba 5d": 8, "Al 3p": 3, "Bi 6s": 1, "the rest": 5}, "shares_within_0.3_eV_of_the_conduction_band_bottom_percent": {"Ba 5d": 54, "Bi 6p": 12, "Al 3p": 7, "Bi 6s": 2, "the rest": 24}, "shares_of_the_highest_filled_state_percent": {"Bi 6p": 91, "Ba 5d": 3, "Al 3p": 2, "the rest": 4}, "shares_of_the_lowest_empty_state_percent": {"Ba 5d": 41, "Bi 6s": 13, "Bi 6p": 7, "Al 3p": 7, "the rest": 32}}, "ground_state": {"method": "r²SCAN+rVV10", "program": "our DFT code", "energy_above_hull_meV_per_atom": 30, "magnetic_order": "none"}, "notes_on_the_results": {"notes": ["Part of Al 3p lies far down, among the s bands, which pull its lower mark down to −10.7 eV, and can pull its centre too, which comes out at −4.01 eV, so neither is given as a value.", "The highest energy at which Ba 5p holds most of the states is −13.74 eV, and the next band begins 2.20 eV above that."]}, "run_times": {"this_property": ["Our DFT code, r²SCAN+rVV10 single point with density of states, 2 runs (18 atoms, 4×4×4 k-mesh, 288-point k-mesh for the density of states): 79 to 83 s each on 16 vCPUs (AMD EPYC).", "Of these, the runs added for the analysis of the shells (methods run: r²SCAN+rVV10) used 22 vCPU-minutes.", "Of these, the runs added for the analysis of the band edges (methods run: r²SCAN+rVV10) used 21 vCPU-minutes.", "A calculation may also rest on runs that weren't added for it."]}}